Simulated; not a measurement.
{"material": "amorphous SiO₂/largely crystalline HfO₂ with an oxide layer of 75% Y and 25% Ta", "family": "dipole layers between amorphous silica and largely crystalline hafnia", "design": {"dopant": "Y", "codopant": "Ta", "share": 25}, "added_cations_1e14_per_cm2": {"Ta": 1.81, "Y": 5.44}, "method": "Learned potentials made this structure. NEP89 quenched the two films, and PET-MAD relaxed them, and then, with every mass set to 25 u, melted the middle of the stack at 5000 K, held it at 3200 K for 4.5 ps, cooled it to 1400 K in 9 ps and then to 100 K, and relaxed it. r²SCAN at 500 eV (PAW, Γ point, dipole correction) then relaxed it for up to 12 steps, towards 0.12 eV/Å. Atoms tagged 0 stayed where the potentials put them, and those tagged 2 moved as one body. The undoped stacks' and crystalline oxides' values were calculated beforehand in the DFT code, with the same PAW files. A threshold shift is the vacuum step of a blank, which is the same stack with a layer of HfO₂, less this stack's.", "check_against_measurements": "This method missed its check: for six elements, differences between mean shifts were 0.32 V off, where 0.25 was allowed and predicting no change gives 0.44. That supports a large change's direction, and not its size. The other quantities are unchecked. Measured with Y alone, in other stacks: −0.14 V for 0.1 nm of its oxide, and −0.22 V for 0.7 nm (Zheng et al., IEEE Transactions on Electron Devices, 2022).", "limits": "There is no silicon channel, gate metal or fixed charge, and the layer was put at the interface by hand. The potentials have no explicit long-range electrostatics. PET-MAD's energies favour large dipoles more than r²SCAN's do, so it probably exaggerates differences between layers. The slab's free faces can set its gap. The melt's height is fixed by an assumed volume for each oxide, which the added thickness mostly repeats.", "note": "This is one small glass. Its step scatters from glass to glass by 0.6 to 1.2 V, depending on the layer, so only the mean of many is a prediction. A state's shares are as the DFT code divides it among the atoms, and another division would give other shares.", "zero_of_the_shifts": "The blank only adds HfO₂ to HfO₂, which should shift nothing, yet its vacuum step lies 0.26 ± 0.05 V from that of the stack with no layer, for an unknown cause. So the zero of these shifts is unsure by about that much, and those from the blank were mostly more negative than the measured ones. This layer's mean shift is negative from the blank and positive from the stack with no layer, so the calculation doesn't show which way it moves a threshold.", "threshold_shift_of_all_cells_V": {"mean": -0.205, "standard_error": 0.072, "cells": 128, "mean_from_the_stack_with_no_layer": 0.06}, "r2SCAN": {"vacuum_step_hafnia_less_silica_eV": -1.351, "slab_gap_eV": 4.502, "highest_filled_state_shares": {"O": 0.95, "Si": 0.01, "Hf": 0.03, "Y": 0.01, "Ta": 0.0}, "lowest_empty_state_shares": {"O": 0.4, "Si": 0.0, "Hf": 0.38, "Y": 0.02, "Ta": 0.2}, "threshold_shift_V": 0.555, "largest_force_left_eV_per_angstrom": 0.107, "dopants": {"Ta": {"effective_coordination_number": 4.18, "oxygen_bond_angstrom": 1.885, "share_of_its_oxygens_on_Si": 0.33, "share_of_its_oxygens_on_Hf": 0.44}, "Y": {"effective_coordination_number": 5.09, "oxygen_bond_angstrom": 2.237, "share_of_its_oxygens_on_Si": 0.32, "share_of_its_oxygens_on_Hf": 0.64}}, "Si_O_Si_bridges": 43, "oxygens_on_one_Si": 10, "O_O_bonds": 0}, "structure_from_the_learned_potentials": {"cell_angstrom": [10.5, 10.5, 29.0], "elements": "O Si O O Si O O O Si O O O Si Si O O Si O O Si Si Si O O O O O O O Si Si O O Si O Si Si O Si O O O O O O O Si O O Si O Si O Si O Si O O O Si O O O Si O O Si Si O O O O O O Hf O O Hf O Hf O Hf O O Hf O O O O O O Hf O O Hf Hf O O Hf O Hf O O O O O O Hf Hf Hf O Hf O Hf Hf O Hf O O O O Hf O O O Hf Hf O O Hf O O O Hf O O Hf O O O Hf O O O O O Y Y O O Y O Ta Ta O Y O Y O O O O Y O O O", "tags": "1110100111100111100000000110110111001101000010001111101001101001000010112221222212112121221121211111221121111122211211221122122112221211122212211111111111111111111111", "positions_angstrom": [[8.426, 8.182, 12.566], [9.486, 9.311, 12.007], [5.955, 6.133, 8.939], [5.727, 4.44, 7.151], [1.822, 8.392, 11.4], [9.86, 3.636, 5.751], [4.069, 10.345, 7.49], [7.653, 7.519, 10.222], [1.445, 2.885, 12.914], [6.976, 3.905, 9.568], [6.82, 6.194, 12.313], [3.89, 1.062, 5.147], [5.192, 7.603, 5.935], [5.956, 0.995, 11.011], [0.716, 4.997, 9.796], [3.196, 5.755, 8.958], [1.633, 6.162, 9.118], [2.062, 2.992, 5.5], [9.553, 6.292, 5.909], [6.739, 4.906, 8.309], [4.602, 10.347, 5.945], [10.162, 10.208, 6.377], [0.714, 2.523, 7.688], [4.682, 3.587, 5.063], [3.867, 2.398, 7.406], [9.514, 6.032, 11.565], [0.502, 1.3, 10.126], [0.279, 1.008, 5.58], [8.854, 2.187, 8.912], [8.454, 8.598, 9.241], [3.622, 2.554, 5.786], [1.52, 7.464, 10.102], [2.171, 1.866, 11.909], [8.139, 6.863, 11.667], [6.201, 0.14, 6.112], [4.479, 6.776, 8.779], [3.463, 7.488, 13.956], [0.253, 2.299, 13.837], [4.22, 1.172, 8.432], [2.969, 1.283, 9.436], [7.399, 4.626, 5.175], [4.439, 8.884, 5.237], [8.222, 4.952, 7.622], [5.248, 6.187, 5.141], [5.479, 1.266, 9.448], [1.017, 6.368, 7.617], [5.783, 4.693, 5.558], [9.318, 7.638, 8.245], [0.972, 4.28, 12.252], [10.37, 4.729, 11.145], [2.295, 9.886, 10.99], [1.992, 0.917, 10.621], [0.463, 8.629, 12.239], [8.778, 4.847, 6.076], [6.171, 9.963, 11.32], [7.301, 9.563, 6.615], [8.658, 9.953, 5.836], [6.673, 8.118, 16.478], [3.028, 7.763, 12.336], [10.303, 7.266, 7.001], [7.326, 1.879, 11.16], [10.142, 0.188, 7.931], [4.367, 7.405, 7.306], [8.087, 2.886, 10.147], [7.586, 9.566, 8.218], [0.325, 8.695, 6.347], [10.347, 1.604, 8.699], [0.586, 2.57, 6.072], [9.26, 3.572, 11.026], [6.732, 8.081, 6.212], [9.277, 9.444, 10.363], [4.421, 7.862, 9.941], [8.748, 9.47, 21.922], [5.248, 6.747, 22.122], [1.749, 8.221, 23.507], [3.37, 8.289, 19.864], [3.49, 1.825, 23.931], [10.495, 0.384, 22.401], [5.242, 4.217, 21.925], [10.495, 5.633, 22.408], [7.239, 5.562, 16.018], [5.251, 8.22, 23.512], [1.963, 0.263, 18.253], [10.499, 0.164, 20.202], [6.996, 0.383, 22.408], [5.247, 5.408, 18.062], [6.994, 1.822, 23.936], [8.487, 2.097, 19.653], [10.498, 9.516, 23.874], [1.746, 6.746, 22.12], [5.794, 7.75, 19.017], [8.769, 4.074, 19.681], [1.745, 1.497, 22.115], [10.401, 5.449, 20.306], [8.742, 2.969, 23.512], [1.702, 9.374, 19.766], [2.176, 7.818, 14.83], [8.538, 7.695, 18.727], [7.017, 6.635, 17.776], [8.658, 10.411, 18.17], [1.743, 2.969, 23.509], [7.002, 9.516, 23.885], [8.435, 1.89, 16.582], [2.575, 3.017, 14.117], [3.498, 7.077, 23.931], [6.274, 0.558, 14.758], [0.106, 3.65, 16.252], [3.674, 1.477, 18.496], [5.35, 9.397, 15.927], [5.212, 4.267, 19.702], [10.495, 1.822, 23.932], [3.496, 5.634, 22.406], [8.747, 6.747, 22.12], [7.216, 1.488, 18.287], [1.73, 4.314, 19.805], [8.745, 1.5, 22.119], [8.523, 3.995, 16.374], [3.576, 5.459, 20.265], [3.5, 9.519, 23.883], [10.5, 7.074, 23.936], [2.703, 2.521, 16.993], [8.832, 9.356, 19.828], [5.254, 9.467, 21.926], [5.246, 1.496, 22.122], [7.026, 5.155, 20.227], [8.749, 8.22, 23.509], [6.996, 5.632, 22.41], [9.091, 5.403, 17.958], [3.606, 0.47, 15.247], [3.496, 0.383, 22.405], [6.986, 4.265, 23.886], [1.752, 9.468, 21.922], [3.577, 0.286, 20.225], [5.242, 2.971, 23.511], [0.218, 3.2, 19.166], [0.075, 8.148, 20.193], [5.171, 9.404, 19.784], [8.737, 4.219, 21.928], [7.0, 7.073, 23.937], [1.743, 4.218, 21.926], [10.464, 6.797, 18.703], [10.488, 4.265, 23.882], [3.491, 4.268, 23.883], [6.971, 10.352, 20.214], [1.672, 5.658, 18.332], [5.209, 3.15, 14.797], [1.965, 9.449, 16.194], [3.581, 6.851, 18.288], [0.62, 0.834, 16.016], [3.849, 8.582, 16.894], [5.405, 8.08, 11.755], [3.231, 3.034, 19.627], [1.411, 2.505, 15.644], [4.77, 1.532, 14.161], [4.717, 8.609, 14.096], [10.36, 1.296, 18.234], [7.424, 3.613, 18.052], [8.65, 1.499, 14.312], [4.267, 6.102, 14.01], [5.352, 0.116, 17.91], [4.982, 1.562, 12.25], [1.195, 8.265, 17.932], [6.184, 5.046, 14.207], [8.012, 3.576, 14.455], [5.499, 2.351, 19.076], [9.253, 0.13, 12.832]]}, "structure_after_r2SCAN": {"cell_angstrom": [10.5, 10.5, 29.0], "elements": "O Si O O Si O O O Si O O O Si Si O O Si O O Si Si Si O O O O O O O Si Si O O Si O Si Si O Si O O O O O O O Si O O Si O Si O Si O Si O O O Si O O O Si O O Si Si O O O O O O Hf O O Hf O Hf O Hf O O Hf O O O O O O Hf O O Hf Hf O O Hf O Hf O O O O O O Hf Hf Hf O Hf O Hf Hf O Hf O O O O Hf O O O Hf Hf O O Hf O O O Hf O O Hf O O O Hf O O O O O Y Y O O Y O Ta Ta O Y O Y O O O O Y O O O", "tags": "1110100111100111100000000110110111001101000010001111101001101001000010112221222212112121221121211111221121111122211211221122122112221211122212211111111111111111111111", "positions_angstrom": [[8.453, 8.227, 12.546], [9.507, 9.364, 11.996], [5.956, 6.132, 8.945], [5.727, 4.44, 7.151], [1.811, 8.398, 11.346], [9.86, 3.636, 5.751], [4.069, 10.345, 7.49], [7.644, 7.584, 10.195], [1.469, 2.967, 12.786], [6.98, 3.914, 9.572], [6.796, 6.293, 12.233], [3.89, 1.062, 5.147], [5.192, 7.603, 5.935], [5.962, 1.05, 10.95], [0.661, 4.993, 9.698], [3.202, 5.744, 8.962], [1.635, 6.148, 9.098], [2.062, 2.992, 5.5], [9.553, 6.292, 5.909], [6.739, 4.906, 8.309], [4.602, 10.347, 5.945], [10.162, 10.208, 6.377], [0.714, 2.523, 7.688], [4.682, 3.587, 5.063], [3.867, 2.398, 7.406], [9.497, 6.069, 11.503], [0.508, 1.316, 10.118], [0.279, 1.008, 5.58], [8.854, 2.192, 8.898], [8.477, 8.631, 9.228], [3.622, 2.554, 5.786], [1.493, 7.441, 10.081], [2.165, 1.818, 11.91], [8.142, 6.931, 11.626], [6.201, 0.14, 6.112], [4.479, 6.776, 8.779], [3.454, 7.658, 13.904], [0.246, 2.489, 13.718], [4.22, 1.172, 8.432], [3.001, 1.326, 9.454], [7.399, 4.626, 5.175], [4.439, 8.884, 5.237], [8.222, 4.952, 7.622], [5.248, 6.187, 5.141], [5.526, 1.291, 9.378], [1.017, 6.368, 7.617], [5.783, 4.693, 5.558], [9.318, 7.638, 8.245], [1.045, 4.361, 12.1], [10.358, 4.774, 11.072], [2.289, 9.871, 10.884], [1.995, 0.913, 10.593], [0.474, 8.663, 12.204], [8.778, 4.847, 6.076], [6.158, 10.024, 11.288], [7.301, 9.563, 6.615], [8.658, 9.953, 5.836], [6.729, 8.406, 16.282], [3.016, 7.799, 12.28], [10.303, 7.266, 7.001], [7.358, 1.891, 11.153], [10.142, 0.188, 7.931], [4.367, 7.405, 7.306], [8.102, 2.902, 10.133], [7.586, 9.566, 8.218], [0.325, 8.695, 6.347], [10.347, 1.604, 8.699], [0.586, 2.57, 6.072], [9.27, 3.589, 11.014], [6.732, 8.081, 6.212], [9.292, 9.485, 10.35], [4.398, 7.885, 9.91], [8.792, 9.791, 21.7], [5.293, 7.068, 21.899], [1.794, 8.543, 23.285], [3.419, 8.611, 19.651], [3.535, 2.147, 23.709], [10.54, 0.706, 22.179], [5.286, 4.539, 21.702], [10.54, 5.955, 22.186], [7.289, 5.837, 15.842], [5.295, 8.542, 23.29], [2.021, 0.574, 18.068], [10.536, 0.466, 19.991], [7.041, 0.704, 22.186], [5.286, 5.714, 17.851], [7.039, 2.144, 23.714], [8.538, 2.406, 19.442], [10.543, 9.838, 23.652], [1.791, 7.068, 21.897], [5.849, 8.066, 18.812], [8.814, 4.384, 19.469], [1.79, 1.819, 21.893], [10.445, 5.769, 20.088], [8.787, 3.291, 23.29], [1.744, 9.674, 19.557], [2.178, 7.996, 14.781], [8.589, 8.013, 18.504], [7.071, 6.926, 17.587], [8.702, 10.718, 17.965], [1.787, 3.29, 23.286], [7.046, 9.838, 23.662], [8.449, 2.175, 16.356], [2.625, 3.175, 13.945], [3.542, 7.398, 23.709], [6.253, 0.792, 14.555], [0.142, 3.972, 16.07], [3.725, 1.791, 18.292], [5.39, 9.663, 15.745], [5.247, 4.584, 19.493], [10.539, 2.143, 23.71], [3.541, 5.955, 22.184], [8.792, 7.069, 21.898], [7.255, 1.796, 18.084], [1.774, 4.633, 19.588], [8.79, 1.821, 21.897], [8.574, 4.279, 16.17], [3.617, 5.779, 20.044], [3.545, 9.84, 23.66], [10.544, 7.396, 23.713], [2.751, 2.849, 16.808], [8.866, 9.663, 19.614], [5.298, 9.789, 21.704], [5.291, 1.817, 21.9], [7.067, 5.482, 20.0], [8.794, 8.542, 23.287], [7.04, 5.954, 22.187], [9.13, 5.707, 17.752], [3.603, 0.689, 15.107], [3.54, 0.705, 22.183], [7.03, 4.586, 23.664], [1.797, 9.79, 21.699], [3.634, 0.611, 20.017], [5.287, 3.292, 23.288], [0.261, 3.514, 18.972], [0.111, 8.451, 19.992], [5.213, 9.717, 19.562], [8.781, 4.541, 21.706], [7.045, 7.394, 23.714], [1.787, 4.539, 21.703], [10.499, 7.108, 18.494], [10.533, 4.586, 23.66], [3.536, 4.59, 23.66], [7.013, 10.681, 19.997], [1.712, 5.974, 18.123], [5.22, 3.34, 14.658], [1.987, 9.732, 16.025], [3.618, 7.151, 18.074], [0.662, 1.143, 15.911], [3.889, 8.891, 16.733], [5.398, 8.139, 11.706], [3.273, 3.351, 19.414], [1.43, 2.795, 15.495], [4.714, 1.756, 13.994], [4.686, 8.809, 13.959], [10.398, 1.604, 18.061], [7.473, 3.908, 17.849], [8.591, 1.73, 14.118], [4.279, 6.29, 14.01], [5.404, 0.432, 17.689], [4.949, 1.698, 12.089], [1.241, 8.579, 17.751], [6.178, 5.227, 14.113], [8.039, 3.835, 14.264], [5.542, 2.673, 18.864], [9.308, 0.181, 12.833]]}, "run_times": ["melt and quench of 2 cells with the learned potential PET-MAD, 64 runs (166 atoms): 3,038 to 5,411 s each on 4 vCPUs (AMD EPYC).", "r²SCAN relaxation, 128 runs (166 atoms): 117 to 782 s each on 16 vCPUs (AMD EPYC, Intel Xeon).", "HSE06 single point, 4 runs (166 atoms): 373 to 841 s each on 16 vCPUs (AMD EPYC, Intel Xeon)."]}